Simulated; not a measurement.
{"formula": "Ca2BiGaO6", "space_group": "P2_1/c", "property": "point defect", "of": {"defect": "Mg on Ga's site"}, "method": {"name": "HSE06 supercell at one k-point, with the atoms held where r²SCAN left them after a search in PBEsol, and corrected for its size", "program": "VASP 6.6.1, with our DFT code for the band gap and the permittivities, and pydefect 0.10.1 for the correction"}, "notes": ["Charges from +3 to −1 were calculated, in a supercell of 80 atoms whose images lie 11.0 Å apart. There, at one mean-value k-point, away from Γ, VASP relaxed 17 defect structures with PBEsol, and then, with r²SCAN, the best at each charge that the defect held. A relaxation stops, often at its first step in the second functional, once it is predicted to gain under 4 meV more in the first or 8 meV in the second, and that gain is counted. One that runs out of steps may have up to 50 meV left. The size correction (after Kumagai and Oba) uses a static permittivity of 17 to 24 by axis.", "This Mg has no valence electron left to give once the defect's charge is −1, so at +1 the further holes are on the host's atoms. Only the nearest neighbours are listed, so longer bonds may be left out.", "In such a compound of Bi, HSE06's gap may be too wide as well as too narrow, and the levels' depths err with it.", "The remaining notes are on the crystal's structure and ground state.", "The gap in r²SCAN is typically 20 to 30% too narrow, by our tests."], "caution": "Some of these results are doubtful; see the notes after them.", "structure": {"cell": {"a": 5.487, "b": 5.65, "c": 9.539, "beta": 124.71}, "sites": [["Ca", "4e", 0.2663, 0.0554, 0.7512], ["Bi", "2a", 0, 0, 0], ["Ga", "2d", 0.5, 0, 0.5], ["O", "4e", 0.1553, 0.0369, 0.2575], ["O", "4e", 0.2585, 0.6955, 0.0529], ["O", "4e", 0.3626, 0.2083, 0.0536]], "relaxed_in": "r²SCAN", "starting_structure": "a calculated one from the Alexandria database"}, "values": {"host_band_gap_eV": 2.75, "stable_charges": null, "transition_levels": [{"charges": "+1/-1", "above_valence_band_eV": null, "below_conduction_band_eV": null}]}, "ground_state": {"method": "r²SCAN", "program": "our DFT code", "energy_above_hull_meV_per_atom": 8, "magnetic_order": "none"}, "notes_on_the_results": {"notes": ["VASP then ran HSE06 on five of the defect's structures and on the perfect cell, with the atoms held. Those are the states that were stable in r²SCAN or might become so, and the hybrid hasn't tested any other charge. The valence-band top is the perfect cell's highest level, moved by r²SCAN's step from its k-point to the true top, and the gap of 2.7 eV is HSE06's by our DFT code. These values leave out spin–orbit coupling, which widens the ground state's gap by 0.02 eV.", "The study in r²SCAN has these doubts. At a charge of +2 the last hole lies on the host, is repelled by the defect, and is bound by less than the valence-band top moves from r²SCAN to HSE06, so that charge isn't counted. At a charge of +1, but for the move of the valence-band top to HSE06's, holes are bound hardly more deeply than in the perfect crystal, if at all, and may lie on the host. So that charge isn't counted. Whether a charge more positive than −1 is stable isn't known, since that turns on an energy that this method can't give. The hybrid ran only on its structures, so a level beside a charge of +1 isn't settled here either.", "A charge of +2 isn't counted, since in r²SCAN the last carrier at +2 lies on the host, and is repelled by the defect.", "As the Fermi level rises through the gap, the defect's charge seems to go from +2 to +1, then −1. (+2/+1) isn't settled, and came out 0.63 eV above the valence-band top and 2.11 eV below the conduction-band bottom. (+1/−1) isn't settled, and came out 0.86 eV above the valence-band top and 1.89 eV below the conduction-band bottom. It takes more than one electron at once (negative U), and there the charge 0 lies 0.23 eV higher.", "Counting from the valence-band top, the study from r²SCAN's energies, in the same gap, has (+2/+1) at 0.76 eV; (+1/−1) at 0.79 eV. Not all of that study's levels are settled.", "At a charge of −1, it has 6 O at 2.04 Å, where Ga had 6 O at 2.00 Å. At a charge of +1, it has 6 O at 1.94 to 2.08 Å, where Ga had 6 O at 2.00 Å, and one O atom has moved 0.9 Å off its site, and two O have formed a bond of 1.52 Å. At a charge of +2, with one unpaired electron and 80% of the atoms' spin on two O, it has 6 O at 1.90 to 2.14 Å, where Ga had 6 O at 2.00 Å, and lies 0.4 Å off the site, and one O atom has moved 1.1 Å off its site, and two O have formed a bond of 1.40 Å.", "At a charge of +2, HSE06 leaves a force of 2.5 eV/Å, net of any in the perfect cell, on an atom, so that state might gain up to some tenths of an eV by relaxing."], "on_the_method": {"known_error": "Only two deep acceptors' levels were checked, which were 0.06 and 0.13 eV deeper than measured."}}, "run_times": {"this_property": ["Our DFT code, r²SCAN single point (20 atoms, 36 k-points): 17 s on 4 vCPUs (Intel Xeon).", "Our DFT code, HSE06 single point with band energies (20 atoms, 40 k-points, bands at 3 k-points): 2.1 min on 16 vCPUs (Intel Xeon).", "Our DFT code, r²SCAN single point with band energies (20 atoms, 72 k-points, bands at 4 k-points): 31 s on 4 vCPUs (Intel Xeon).", "Our DFT code, r²SCAN DFPT Γ-point phonons, permittivity and Born charges with their ground state (20 atoms, 75 k-points, further k-points of its own for the field's response): 2.8 min on 16 vCPUs (Intel Xeon).", "pydefect, finite-size charge corrections, 25 runs: 2 to 4 s each on 4 vCPUs, summing to 61 s.", "Its runs, timed or not, include those on the perfect crystal, and the semilocal search for the defect's structures."]}}